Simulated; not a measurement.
{"material": "amorphous Ho₀.₆Sc₀.₄O₁.₅ on 4H-SiC", "family": "amorphous insulators on GaN and silicon carbide", "design": {"channel": "4H-SiC", "host": "Ho", "guest": "Sc", "share": 0.4, "nitrogen": 0}, "what": "one cell of amorphous Ho₀.₆Sc₀.₄O₁.₅", "formula": "Ho24Sc16O60", "method": "Quenched from the melt with the learned potential PET-MAD, which also gave the vibrations, and relaxed with its cell in r²SCAN (our DFT code). The gap with vibrations is from one snapshot, so its difference from the gap at rest is noisy. A gap is at Γ. It passes over one filled level for every 20 anions, and up to as many empty ones that are spread over fewer than ten atoms. The optical permittivity is from r²SCAN in VASP.", "check_against_measurements": {"summary": "Barriers for holes were compared with 18 photoemission values from three groups, mostly of simple oxides on GaN. A change of insulator within one group's values was 0.63 eV off, against 1.03 eV for predicting no change, but among the metal oxides alone it was hardly better than predicting no change. Barriers for electrons failed the same check (1.6 eV off, no better than no change), and oxynitrides, the interface's own dipole and the other properties are unchecked.", "properties": {"barrier for holes": {"bar": "missed, with an error in a change of 0.63 eV, where 0.5 was allowed and predicting no change gives 1.03", "least_change_taken_as_resolved": "0.65 eV"}}, "failed": {"barrier for electrons": "an error in a change of 1.63 eV, against a bar of 0.50 and 1.60 for predicting no change"}}, "known_limit": "Against 12 measured cases on GaN and SiC, ten of this method's conduction edges were within about 0.8 eV, as often high as low. MgO's was about 3 eV too low, and that of an oxide of Al and Ti 1.5 eV too high. So a change in the barrier for electrons between insulators was no better than predicting none. Where our DFT code holds a lanthanide's 4f shell in the core, it uses pslibrary's PAW files with an added f projector. That projector was set by agreement with VASP, so a repeat in VASP isn't wholly independent.", "caveats": ["The learned potential treated Ho as Y. DFT has Ho with its 4f shell in the core, so the edges leave out any 4f levels.", "By our own rule, a cell is partly crystallised if its cations' strongest Bragg peak is over half a perfect crystal's. Glassy ones have 0.15 to 0.4 of it, and some lie between.", "The hybrid's gaps of these glasses can miss those of real films by about 2 eV either way. Silica's is 9.9 eV against a measured 8.9 (Afanas'ev and Stesmans, 2000), and MgO's barriers on GaN are 2.3 eV for holes and 0.1 for electrons, against a measured 1.2 and 2.8 (Supardan and colleagues, 2019)."], "quench_ps": 14.1, "partly_crystallised": false, "density_g_cm3": 6.884, "optical_permittivity_zz": 4.034, "gap_ev": {"r2scan": 4.404, "hse06": 5.422, "dielectric_dependent_pbe0": 6.143, "dielectric_dependent_pbe0_with_vibrations": 5.828}, "cations": {"Ho": {"anions_around": 6.25, "median_bond_angstrom": 2.278}, "Sc": {"anions_around": 5.688, "median_bond_angstrom": 2.103}}, "largest_force_left_ev_angstrom": 0.025, "structure_from_learned_potential": {"lattice_angstrom": [[11.163, 0.0, 0.0], [0.0, 11.163, 0.0], [0.0, 0.0, 11.163]], "sites_fractional": [["Ho", 0.1452, 0.8415, 0.5512], ["Ho", 0.5938, 0.7667, 0.2941], ["Ho", 0.4023, 0.0026, 0.8593], ["Sc", 0.473, 0.5318, 0.8394], ["Sc", 0.3281, 0.6418, 0.3951], ["O", 0.2795, 0.6734, 0.5845], ["O", 0.6653, 0.6292, 0.6657], ["Ho", 0.5908, 0.4991, 0.5112], ["O", 0.9783, 0.2052, 0.4796], ["O", 0.4905, 0.9302, 0.228], ["O", 0.467, 0.3333, 0.8812], ["O", 0.7511, 0.9234, 0.1406], ["O", 0.687, 0.2485, 0.7959], ["Ho", 0.0486, 0.6925, 0.3073], ["O", 0.0645, 0.6564, 0.8657], ["O", 0.7086, 0.1957, 0.0724], ["O", 0.785, 0.6979, 0.9227], ["O", 0.4461, 0.6332, 0.2635], ["Sc", 0.7925, 0.5313, 0.7675], ["O", 0.2404, 0.9104, 0.9377], ["Sc", 0.8593, 0.7921, 0.0831], ["O", 0.9971, 0.7201, 0.4935], ["Ho", 0.1, 0.3976, 0.3325], ["O", 0.8977, 0.4279, 0.9037], ["Ho", 0.317, 0.196, 0.1669], ["O", 0.7177, 0.6847, 0.1657], ["Sc", 0.9773, 0.5467, 0.5536], ["Ho", 0.0354, 0.5261, 0.0102], ["O", 0.7715, 0.0866, 0.5767], ["O", 0.4724, 0.2654, 0.259], ["O", 0.2538, 0.3673, 0.0844], ["O", 0.4208, 0.1107, 0.0234], ["O", 0.6821, 0.427, 0.1157], ["Sc", 0.637, 0.3223, 0.948], ["O", 0.0652, 0.2107, 0.9494], ["Sc", 0.9632, 0.0549, 0.5863], ["Ho", 0.803, 0.5286, 0.2573], ["Sc", 0.6627, 0.5852, 0.0298], ["O", 0.3457, 0.2734, 0.6067], ["O", 0.4452, 0.725, 0.7966], ["Ho", 0.6381, 0.7826, 0.8109], ["O", 0.9795, 0.8515, 0.2118], ["O", 0.2118, 0.6904, 0.066], ["O", 0.7003, 0.6368, 0.4143], ["O", 0.163, 0.0478, 0.5354], ["Ho", 0.148, 0.8777, 0.1109], ["Ho", 0.79, 0.2663, 0.4911], ["Ho", 0.3389, 0.552, 0.1241], ["O", 0.9452, 0.6323, 0.1378], ["O", 0.9865, 0.888, 0.9683], ["Ho", 0.9241, 0.2332, 0.0835], ["O", 0.6518, 0.4895, 0.8751], ["O", 0.9825, 0.9585, 0.4394], ["Ho", 0.089, 0.0287, 0.8565], ["O", 0.228, 0.0226, 0.2323], ["O", 0.2596, 0.1247, 0.7971], ["O", 0.5992, 0.956, 0.9041], ["O", 0.143, 0.3718, 0.7558], ["O", 0.9293, 0.1146, 0.7602], ["Sc", 0.3148, 0.0936, 0.617], ["Ho", 0.7222, 0.0576, 0.7642], ["Sc", 0.1033, 0.1028, 0.3676], ["O", 0.2287, 0.2467, 0.3467], ["O", 0.4078, 0.0759, 0.4482], ["O", 0.5938, 0.8724, 0.6323], ["O", 0.8995, 0.6489, 0.6879], ["Ho", 0.5979, 0.0263, 0.4949], ["Sc", 0.6461, 0.2823, 0.2379], ["Ho", 0.7743, 0.7649, 0.5554], ["Sc", 0.5182, 0.2791, 0.7009], ["O", 0.4795, 0.4653, 0.6749], ["O", 0.7098, 0.1425, 0.3366], ["O", 0.318, 0.9121, 0.6716], ["O", 0.2009, 0.5576, 0.2837], ["O", 0.2958, 0.5206, 0.8612], ["O", 0.7114, 0.8885, 0.4082], ["O", 0.9832, 0.1256, 0.2292], ["O", 0.8536, 0.413, 0.6335], ["O", 0.444, 0.7993, 0.4392], ["Ho", 0.2465, 0.7162, 0.8697], ["Ho", 0.9693, 0.3063, 0.7723], ["Ho", 0.5957, 0.0261, 0.09], ["Sc", 0.9429, 0.7801, 0.8111], ["O", 0.9739, 0.392, 0.1685], ["O", 0.5825, 0.2893, 0.5293], ["O", 0.492, 0.6082, 0.0102], ["O", 0.5057, 0.0962, 0.6975], ["O", 0.0479, 0.898, 0.7107], ["O", 0.3979, 0.4696, 0.4498], ["Ho", 0.8477, 0.9902, 0.299], ["Ho", 0.2758, 0.4666, 0.6358], ["O", 0.2154, 0.8016, 0.3534], ["Ho", 0.2608, 0.3064, 0.8926], ["Sc", 0.4292, 0.7871, 0.6223], ["Sc", 0.3548, 0.9338, 0.3394], ["Sc", 0.4022, 0.2845, 0.4325], ["O", 0.7113, 0.3932, 0.3634], ["O", 0.9492, 0.5214, 0.3788], ["O", 0.1253, 0.462, 0.5183], ["O", 0.8008, 0.8725, 0.7375]]}, "structure_after_r2scan": {"lattice_angstrom": [[10.953, -0.221, 0.475], [-0.221, 11.044, -0.112], [0.475, -0.112, 11.267]], "sites_fractional": [["Ho", 0.1443, 0.8245, 0.562], ["Ho", 0.583, 0.7727, 0.2979], ["Ho", 0.4022, 0.0134, 0.8641], ["Sc", 0.4556, 0.5207, 0.8618], ["Sc", 0.3203, 0.6311, 0.4015], ["O", 0.2632, 0.6591, 0.5882], ["O", 0.6758, 0.6382, 0.6555], ["Ho", 0.5883, 0.5033, 0.5178], ["O", 0.9928, 0.183, 0.5353], ["O", 0.4968, 0.9376, 0.2361], ["O", 0.4233, 0.3381, 0.8746], ["O", 0.7854, 0.9631, 0.1352], ["O", 0.6674, 0.2579, 0.7927], ["Ho", 0.0784, 0.7069, 0.2576], ["O", 0.0651, 0.666, 0.8488], ["O", 0.7231, 0.2029, 0.051], ["O", 0.7851, 0.7021, 0.8999], ["O", 0.4395, 0.636, 0.2633], ["Sc", 0.792, 0.5459, 0.7436], ["O", 0.236, 0.9192, 0.9281], ["Sc", 0.8731, 0.8057, 0.0804], ["O", 0.9299, 0.6619, 0.3963], ["Ho", 0.1052, 0.3667, 0.2638], ["O", 0.8792, 0.4239, 0.8557], ["Ho", 0.3418, 0.1935, 0.1843], ["O", 0.7221, 0.7054, 0.1612], ["Sc", 0.9692, 0.5251, 0.51], ["Ho", 0.0244, 0.5068, 0.9591], ["O", 0.7567, 0.0976, 0.575], ["O", 0.4986, 0.2498, 0.2653], ["O", 0.2702, 0.3582, 0.1227], ["O", 0.4241, 0.1005, 0.0316], ["O", 0.7122, 0.4462, 0.1039], ["Sc", 0.7206, 0.3459, 0.9329], ["O", 0.1014, 0.1228, 0.0254], ["Sc", 0.9268, 0.0232, 0.6128], ["Ho", 0.8084, 0.5569, 0.2713], ["Sc", 0.6667, 0.5994, 0.0268], ["O", 0.3344, 0.2704, 0.6093], ["O", 0.4297, 0.7132, 0.8033], ["Ho", 0.6297, 0.7819, 0.8008], ["O", 0.9902, 0.8718, 0.2032], ["O", 0.2167, 0.7355, 0.098], ["O", 0.6801, 0.6479, 0.4083], ["O", 0.2009, 0.008, 0.5061], ["Ho", 0.1544, 0.948, 0.1058], ["Ho", 0.7944, 0.2775, 0.463], ["Ho", 0.3264, 0.5657, 0.1261], ["O", 0.9552, 0.6252, 0.1205], ["O", 0.9776, 0.8873, 0.9495], ["Ho", 0.9227, 0.1808, 0.1087], ["O", 0.646, 0.4978, 0.8695], ["O", 0.9538, 0.9157, 0.4709], ["Ho", 0.0832, 0.0329, 0.8513], ["O", 0.2398, 0.0292, 0.2553], ["O", 0.2569, 0.1315, 0.8031], ["O", 0.5985, 0.956, 0.9056], ["O", 0.1274, 0.3729, 0.8071], ["O", 0.9189, 0.1289, 0.7812], ["Sc", 0.3158, 0.0863, 0.6239], ["Ho", 0.7077, 0.0729, 0.7703], ["Sc", 0.1212, 0.1207, 0.4021], ["O", 0.2384, 0.259, 0.36], ["O", 0.4237, 0.0852, 0.4578], ["O", 0.5732, 0.8718, 0.6483], ["O", 0.9262, 0.6628, 0.6459], ["Ho", 0.5877, 0.0108, 0.5182], ["Sc", 0.6665, 0.301, 0.2185], ["Ho", 0.7938, 0.7648, 0.5256], ["Sc", 0.5067, 0.2877, 0.7114], ["O", 0.4671, 0.4764, 0.6874], ["O", 0.769, 0.1748, 0.2924], ["O", 0.3033, 0.9022, 0.6794], ["O", 0.1898, 0.5479, 0.2929], ["O", 0.2639, 0.5281, 0.9378], ["O", 0.7072, 0.8957, 0.4047], ["O", 0.0108, 0.148, 0.2707], ["O", 0.8357, 0.4222, 0.6075], ["O", 0.4399, 0.8066, 0.452], ["Ho", 0.2406, 0.7254, 0.9001], ["Ho", 0.9799, 0.3121, 0.7012], ["Ho", 0.6052, 0.029, 0.0899], ["Sc", 0.9377, 0.7839, 0.7995], ["O", 0.01, 0.356, 0.0932], ["O", 0.585, 0.2991, 0.5347], ["O", 0.4935, 0.62, 0.0145], ["O", 0.4977, 0.0983, 0.699], ["O", 0.0407, 0.9142, 0.7043], ["O", 0.397, 0.4715, 0.4637], ["Ho", 0.8607, 0.9911, 0.3135], ["Ho", 0.266, 0.4577, 0.6433], ["O", 0.2135, 0.7875, 0.3752], ["Ho", 0.2378, 0.2966, 0.9336], ["Sc", 0.4132, 0.7739, 0.6329], ["Sc", 0.3471, 0.9376, 0.3604], ["Sc", 0.4174, 0.2818, 0.4406], ["O", 0.6944, 0.4096, 0.3562], ["O", 0.9349, 0.4162, 0.3659], ["O", 0.0941, 0.4309, 0.5704], ["O", 0.8001, 0.8867, 0.7145]]}, "run_times": ["r²SCAN and HSE06 on the channel's crystal in our DFT code (8 atoms): 8 s on 16 vCPUs (Intel Xeon).", "melt, quench and vibrations of the glass with PET-MAD, 6 runs (100 atoms): 1,710 to 2,036 s each on 4 vCPUs (AMD EPYC).", "r²SCAN relaxation of the glass in our DFT code, 6 runs (100 atoms): 147 to 915 s each on 16 vCPUs (AMD EPYC, Intel Xeon).", "levels of the glass in our DFT code, once with HSE06 and twice with dielectric-dependent PBE0, 6 runs (100 atoms): 235 to 449 s each on 16 vCPUs (AMD EPYC, Intel Xeon).", "melt and quench of the insulator on the channel with PET-MAD, 10 runs (275 atoms): 634 to 1,998 s each on 16 vCPUs (AMD EPYC, Intel Xeon).", "r²SCAN relaxation of the stack in our DFT code, 10 runs (371 atoms): 213 to 858 s each on 16 vCPUs (AMD EPYC, Intel Xeon)."]}